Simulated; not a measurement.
{"formula": "LuNi2B2C", "space_group": "I4/mmm", "property": "Bader charges", "method": {"name": "r²SCAN, with Bader's analysis of the density", "program": "our DFT code", "known_error": "In our tests on over 100 crystals, our DFT code's and VASP's mean charges of an element differed by 0.01 e in the median, and by about 0.3 e at most, in perchlorates, where our DFT code's match a calculation with all the electrons."}, "notes": ["A Bader charge is not an oxidation state: in a salt it's usually smaller, and in an alloy it also counts how the atoms share the space.", "Our own script averages the atoms' charges, and gives any maximum of the density on a bond between two like atoms of a non-metal or metalloid to those atoms.", "Electrons between the atoms, as in an electride, count as an atom's unless the density has a maximum there."], "structure": {"cell": {"a": 3.439, "c": 10.55}, "sites": [["Lu", "2a", 0, 0, 0], ["Ni", "4d", 0, 0.5, 0.25], ["B", "4e", 0, 0, 0.3589], ["C", "2b", 0, 0, 0.5]], "relaxed_in": "r²SCAN", "starting_structure": "a calculated one from the Materials Project"}, "values": {"mean_charges_e": {"Lu": 1.85, "Ni": -0.14, "B": 0.49, "C": -2.56}, "mean_basin_volumes_Å3": {"Lu": 12.6, "Ni": 11.6, "B": 6.4, "C": 13.7}}, "ground_state": {"method": "r²SCAN", "program": "our DFT code", "energy_above_hull_meV_per_atom": 0, "magnetic_order": "none"}, "run_times": {"this_property": ["Our DFT code, r²SCAN single point with Bader charges (6 atoms, 1,600 k-points): 24 s on 4 vCPUs (AMD EPYC)."]}}